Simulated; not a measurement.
{"formula": "ZnMo2O7", "space_group": "P2_1", "property": "point defect", "of": {"defect": "Li on Zn's site"}, "method": {"name": "HSE06 supercell at one k-point, with the atoms held where r²SCAN left them after a search in PBEsol, and corrected for its size", "program": "VASP 6.6.1, with our DFT code for the band gap and the permittivities, and pydefect 0.10.1 for the correction"}, "notes": ["Charges from +1 to −1 were calculated, in a supercell of 60 atoms whose images lie 9.8 Å apart. There, at one mean-value k-point, away from Γ, VASP relaxed nine defect structures with PBEsol, and then, with r²SCAN, the best at each charge that the defect held. A relaxation stops, often at its first step in the second functional, once it is predicted to gain under 4 meV more in the first or 8 meV in the second, and that gain is counted. One that runs out of steps may have up to 50 meV left. The size correction (after Kumagai and Oba) uses a static permittivity of 6.3 to 8.3 by axis.", "This Li has no valence electron left to give once the defect's charge is −1, so at +1 the further holes are on the host's atoms. Only the nearest neighbours are listed, so longer bonds may be left out.", "In such a compound of Mo, HSE06's gap may be too wide as well as too narrow, and the levels' depths err with it.", "The remaining notes are on the crystal's structure and ground state.", "In a wide-gap oxide of Ti, V, Nb, Ta, Mo or W, the gap in r²SCAN is typically 0 to 15% below the measured edge of absorption, by our tests."], "caution": "Some of these results are doubtful; see the notes after them.", "structure": {"cell": {"a": 5.303, "b": 8.843, "c": 7.757, "beta": 84.76}, "sites": [["Zn", "2a", 0.148, 0, 0.3988], ["Mo", "2a", 0.3249, 0.4749, 0.8893], ["Mo", "2a", 0.3853, 0.6155, 0.3385], ["O", "2a", 0.0248, 0.5058, 0.8195], ["O", "2a", 0.1965, 0.4894, 0.4658], ["O", "2a", 0.2543, 0.7882, 0.409], ["O", "2a", 0.3099, 0.0889, 0.5983], ["O", "2a", 0.4023, 0.2853, 0.8654], ["O", "2a", 0.3266, 0.5333, 0.1191], ["O", "2a", 0.4558, 0.0772, 0.244]], "relaxed_in": "r²SCAN", "starting_structure": "a calculated one from the Alexandria database"}, "values": {"host_band_gap_eV": 4.85, "stable_charges": [1, -1], "further_charges_may_be_stable": true, "transition_levels": [{"charges": "+1/-1", "above_valence_band_eV": 1.26, "below_conduction_band_eV": 3.6}]}, "ground_state": {"method": "r²SCAN", "program": "our DFT code", "energy_above_hull_meV_per_atom": 52, "magnetic_order": "none"}, "notes_on_the_results": {"notes": ["VASP then ran HSE06 on three of the defect's structures and on the perfect cell, with the atoms held. Those are the states that were stable in r²SCAN or might become so, and the hybrid hasn't tested any other charge. The valence-band top is the perfect cell's highest level, moved by r²SCAN's step from its k-point to the true top, and the gap of 4.9 eV is HSE06's by our DFT code.", "As the Fermi level rises through the gap, the defect's charge goes from +1 to −1. (+1/−1) lies 1.26 eV above the valence-band top and 3.60 eV below the conduction-band bottom. It takes more than one electron at once, but there the charge 0 lies 0.05 eV higher, so near that a negative U isn't shown.", "Counting from the valence-band top, the study from r²SCAN's energies, in the same gap, has (+1/0) at 1.11 eV; (0/−1) at 1.26 eV.", "At a charge of −1, it has 5 O at 1.97 to 2.09 Å, where Zn had 5 O at 1.96 to 2.05 Å. At a charge of +1, it has 4 O at 1.97 to 2.31 Å, where Zn had 5 O at 1.96 to 2.05 Å (of which 1 O is now 2.59 Å away), and lies 0.4 Å off the site, and two O have formed a bond of 1.50 Å.", "At a charge of +1, HSE06 leaves a force of 1.3 eV/Å, net of any in the perfect cell, on an atom, so that state might gain up to some tenths of an eV by relaxing.", "The remaining notes are on the crystal's structure and ground state.", "The crystal's relaxation moved far from the starting structure."], "on_the_method": {"known_error": "Only two deep acceptors' levels were checked, which were 0.06 and 0.13 eV deeper than measured."}}, "run_times": {"this_property": ["Our DFT code, r²SCAN single point (20 atoms, 36 k-points): 18 s on 4 vCPUs (AMD EPYC).", "Our DFT code, HSE06 single point with band energies (20 atoms, 20 k-points, bands at 4 k-points): 2.8 min on 16 vCPUs (Intel Xeon).", "Our DFT code, r²SCAN single point with band energies (20 atoms, 60 k-points, bands at 4 k-points): 26 s on 4 vCPUs (AMD EPYC).", "Our DFT code, r²SCAN DFPT Γ-point phonons, permittivity and Born charges with their ground state (20 atoms, 36 k-points, further k-points of its own for the field's response): 78 s on 16 vCPUs (AMD EPYC).", "pydefect, finite-size charge corrections, 10 runs: 1 to 3 s each on 4 vCPUs, summing to 20 s.", "Its runs, timed or not, include those on the perfect crystal, and the semilocal search for the defect's structures."]}}